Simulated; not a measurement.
{"formula": "CuZn2AlS4", "space_group": "I-42m", "property": "surface energy and band edges", "of": {"face": "(0 0 1)", "termination": "half a plane of Zn, with 2 S at 1.37 Å beneath it as cut"}, "method": {"name": "r²SCAN on a slab, with HSE06 for the band edges that are marked so", "program": "dft", "known_error": "In our tests on ten faces, ionisation energies were on average 0.4 eV off in HSE06 and 0.8 in r²SCAN, and up to 1.1 and 1.7 too low (MgO), and seven faces' affinities 0.3 and 0.4 eV off on average, and up to 0.9 and 1.2; the surface energy is untested."}, "notes": ["The cut leaves half of one plane on each side, and a face that ends in a whole plane can have very different values.", "The cut breaks 14.0 Zn–S (2.33 Å) bonds per nm², for the two new faces together.", "The slab is bare and stoichiometric. A learned potential (PET-OMat) chose its cut and starting positions, from which r²SCAN relaxed it, with its middle held. A reconstruction may have been missed.", "The remaining notes are on the crystal's structure and ground state.", "r²SCAN puts Cu's and Ag's filled d levels too high, so such a compound's gap is typically 0.6 to 1.1 eV too narrow, and can close."], "caution": "Some of these results are doubtful; see the notes after them.", "values": {"surface_energy_J_per_m2": 0.77, "ionisation_energy_eV": 5.15, "electron_affinity_eV": 2.95, "ionisation_energy_hse06_eV": 5.8, "electron_affinity_hse06_eV": 2.71, "gap_at_face_eV": 2.19, "tensile_surface_stress_averaged_over_directions_N_per_m": -0.3, "outer_atoms_move_out_from_slab_middle_A": {"Zn": -1.14}}, "structure": {"cell": {"a": 5.343, "c": 10.63}, "sites": [["Cu", "2a", 0, 0, 0], ["Zn", "4d", 0, 0.5, 0.25], ["Al", "2b", 0, 0, 0.5], ["S", "8i", 0.2463, 0.2463, 0.3786]], "relaxed_in": "r²SCAN", "starting_structure": "a calculated one, made by putting other elements into a structure from the Materials Project or the Crystallography Open Database and relaxing it with the learned potential PET-OMat", "slab": {"atoms": 32, "thickness_A": 21.3, "surface_cell": {"a": 5.34, "b": 5.34, "gamma": 90.0}}}, "ground_state": {"method": "r²SCAN", "program": "dft", "energy_above_hull_meV_per_atom": 1, "magnetic_order": "none"}, "notes_on_the_results": {"notes": ["Relaxing moves Zn atoms by up to 1.1 Å, so the values are of a face that has rearranged, and may no longer end as it was cut."]}, "run_times": {"this_property": ["The learned potential PET-OMat, first guess at the structure, which DFT may not use (8 atoms): 9 s on 4 vCPUs (Intel Xeon).", "The learned potential PET-OMat, screening and relaxations of candidate slabs, 3 runs (at most 128 atoms): from 30 s (1 face) to 3.0 min (13 faces) on 16 vCPUs (Intel Xeon), summing to 4.5 min.", "r²SCAN single point, 5 runs (cell with vacuum): from 15 s (40 atoms, 16 k-points) to 47 s (80 atoms, 8 k-points) on 16 vCPUs, summing to 2.1 min.", "r²SCAN single point, 8 runs: from 9 s (8 atoms, 112 k-points) to 39 s (24 atoms, 16 k-points, cell with vacuum) on 4 vCPUs, summing to 2.9 min.", "r²SCAN relaxation in a fixed cell, 2 runs (24 atoms, 9 k-points, cell with vacuum): 12 s (4 steps) and 57 s (5 steps) on 4 vCPUs.", "r²SCAN relaxation in a fixed cell, 4 runs (cell with vacuum): from 10 s (32 atoms, 9 k-points, 2 steps) to 46 s (80 atoms, 6 k-points, 4 steps) on 16 vCPUs (AMD EPYC), summing to 97 s.", "r²SCAN single point with band energies, 3 runs (cell with vacuum): from 26 s (32 atoms, 16 k-points, bands at 28 k-points) to 2.0 min (80 atoms, 8 k-points, bands at 18 k-points) on 16 vCPUs (AMD EPYC), summing to 3.0 min.", "r²SCAN single point with band energies (8 atoms, 75 k-points, bands at 1 k-point): 7 s on 4 vCPUs (AMD EPYC).", "HSE06 single point (8 atoms, 75 k-points): 8 s on 16 vCPUs (AMD EPYC).", "HSE06 single point, 3 runs (cell with vacuum): from 2.7 min (24 atoms, 4 k-points) to 28 min (48 atoms, 6 k-points) on 16 vCPUs (AMD EPYC), summing to 33 min.", "Together these used 12 vCPU-hours.", "These runs were for 3 cuts of its faces together."]}}